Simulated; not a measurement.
{"formula": "Sc9Mg3O2", "space_group": "P-3m1", "property": "vacancy", "of": {"defect": "Mg vacancy", "site": ["Mg", "2d", "1/3", "2/3", 0.6643], "charge": 0}, "method": {"name": "r²SCAN supercell, relaxed in a fixed cell", "program": "dft", "known_error": "In 25 pure metals the vacancy's energy was 0.3 eV from the measured one on average and up to 1.1 eV off; no alloy or metallic compound was checked, and of magnetic compounds only two oxides, whose O vacancies were 0.3 and 0.9 eV too high."}, "notes": ["It is in a ferromagnetic supercell of 56 atoms that repeats every 10.1 Å.", "In the compound the chemical potential of Mg is at most its element's, and wherever it is lower, the vacancy costs less by as much.", "An element's sites are numbered in the order in which the structure lists them."], "caution": "The crystal's structure or ground state is in some doubt; see the notes after the results.", "structure": {"cell": {"a": 6.397, "c": 7.84}, "sites": [["Sc", "3e", 0.5, 0, 0], ["Sc", "6i", 0.1698, 0.8302, 0.3275], ["Mg", "1a", 0, 0, 0], ["Mg", "2d", "1/3", "2/3", 0.6643], ["O", "2d", "1/3", "2/3", 0.1584]], "relaxed_in": "r²SCAN", "starting_structure": "a calculated one from the Alexandria database"}, "values": {"formation_energy_with_its_atom_put_in_its_element_eV": 2.7, "the_same_with_no_atom_moved_eV": 2.73, "element_as": "hcp Mg (space group P6_3/mmc)", "change_of_net_moment_muB": null}, "ground_state": {"method": "r²SCAN", "program": "dft", "energy_above_hull_meV_per_atom": 36, "magnetic_order": "ferromagnetic", "kind_of_order_is_decided_in_this_method": false}, "notes_on_the_results": {"notes": ["Of the sites that DFT relaxed, the cheapest is Mg2.", "Relaxing moves the nearest atoms: 12 Sc by 0.01 Å inwards on average.", "A learned potential (PET-OMat) gave DFT its first guesses, and found no other low minimum by pushing the atoms around this vacancy. Also relaxed: Mg1, 0.05 eV higher (its largest move is Sc's 0.04 Å).", "The net moment changed by +8.6 μB, which is so much that the whole supercell's magnetisation has probably changed. So it isn't given as the vacancy's own, and the energy includes any such change.", "The remaining notes are on the crystal's structure and ground state.", "The magnetic order is undecided, since the lowest states are too close to rank with confidence. DFT often gives a metal weak moments that the real one lacks, so this one's may not be real."]}, "run_times": {"this_property": ["The learned potential PET-OMat, relaxations of a supercell with a vacancy (55 atoms, 2 defect positions): 55 s on 16 vCPUs (AMD EPYC).", "r²SCAN relaxation in a fixed cell, 4 runs (18 k-points, spin-polarised): from 83 s (55 atoms, 4 steps) to 3.9 min (56 atoms, 4 steps) on 16 vCPUs (AMD EPYC), summing to 12 min.", "r²SCAN single point, 6 runs (spin-polarised): from 69 s (55 atoms, 18 k-points) to 7.2 min (55 atoms, 147 k-points) on 16 vCPUs (AMD EPYC), summing to 17 min.", "r²SCAN single point, 2 runs (14 atoms, 72 k-points, spin-polarised): 60 to 78 s each on 4 vCPUs (AMD EPYC).", "Together these used 8.2 vCPU-hours.", "Its runs, timed or not, include those on the perfect crystal, but not any shared ones behind its element's energy."]}}